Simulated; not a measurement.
{"series": "A molecule breaks one of a surface atom's bonds (the etchant: H₂O; the proton's relay: none; the surface: Ge(100)-(2×1), with one H on each dimer atom; the site: 1; the atom's end groups at first: (OH); the kind of bond: one to the solid; the earlier steps' gas: H₂O)", "what_changes": "the number of earlier steps on that atom, and where an atom has unlike bonds the one that breaks", "about": "These values are gathered from the members' own records, and the series may have further members that aren't given here. A pair of members is compared in the methods that have both. The methods disagree on it if two put it in opposite orders, each by more than any stated margin, and it's otherwise too close to tell if one is within that margin. Signs are counted likewise. A percentage is null where the mean size is within the margin. Agreement between methods doesn't show that they're right.", "quantities": [{"quantity": "the barrier from the lowest earlier minimum on the surface to the saddle, in eV", "methods_and_checks": ["Plane-wave PAW DFT on slabs in VASP 6.6.1, with no zero-point terms. A learned potential proposed the structures, r²SCAN+rVV10 converged them, and any other method is a single point on those. Where 17 saddles from the same search were set against experiments, mostly for small molecules on silicon and metals, r²SCAN+rVV10's energy from the gas was off by 0.38 eV on average (70% of their mean size), and too low in 16. Against seven measured activation energies of eliminations from silanes, halodisilanes and germanes in the gas, r²SCAN+rVV10 with zero-point terms was off by 0.18 eV on average (8%), and missed our mark on the changes between like reactions (0.28 eV off, or about 100% of their mean size). On those molecules ωB97M-V (7%) and CCSD(T) (5%) met our marks. The highest step of one atom's removal didn't predict the measured activation energies of eight whole etches of Si and SiO₂, and missed our mark. Three of those, all by halogens or their atoms, had a stage for which no path to a stable product was found, and the other five were off by 0.8 eV on average (about 80%). These checks, and any counts of repeated searches, are from calculations in our DFT code, another code. The quickest 26 of 28 steps that were searched afresh in both codes had the same sort of outcome, though in one a search found only a part of the path. Their r²SCAN+rVV10 barriers and other energies differed by a mean 0.018 eV (under 2%), and by at most 0.05 eV but for two reaction energies (0.13 and 0.28 eV), whose searches probably found different products. The other 2 weren't compared. RPBE has no dispersion term, so can put a state that dispersion binds, as it does a large adsorbed molecule, far too high. The methods' agreement is therefore also counted without it. A value “on a cluster” is a hybrid's on the slab, corrected to the named method on a cluster that is cut from it, and so isn't independent of that hybrid's."], "members": [{"member": "0, (*Ge)₂(*GeH)Ge(OH), bond to *Ge (a back bond)", "r²SCAN+rVV10": 1.66, "HSE06-D3(BJ)": 1.8, "rev-vdW-DF2": 1.61, "RPBE": 1.71, "ωB97M-V on a cluster": 1.84}, {"member": "0, (*Ge)₂(*GeH)Ge(OH), bond to *GeH (a dimer bond)", "r²SCAN+rVV10": 1.24, "HSE06-D3(BJ)": 1.3, "rev-vdW-DF2": 1.13, "RPBE": 1.24, "ωB97M-V on a cluster": 1.32}, {"member": "1, (*Ge)₂Ge(OH)₂, bond to *Ge (a back bond)", "r²SCAN+rVV10": 1.58, "HSE06-D3(BJ)": 1.72, "rev-vdW-DF2": 1.57, "RPBE": 1.66, "ωB97M-V on a cluster": 1.73}, {"member": "2, (*Ge)Ge(OH)₃, bond to *Ge (a back bond)", "note": "Earlier steps left its group in a pit, and the value includes the relief of any strain there.", "r²SCAN+rVV10": 1.62, "HSE06-D3(BJ)": 1.65, "rev-vdW-DF2": 1.56, "RPBE": 1.58, "ωB97M-V on a cluster": 1.72}], "agreement": {"margin": 0.03, "all methods but RPBE and ωB97M-V on a cluster": {"on_each_member's_sign": {"agree": 4, "disagree": 0}, "on_each_pair's_order": {"agree": 5, "disagree": 1}}, "all methods": {"on_each_member's_sign": {"agree": 4, "disagree": 0}, "on_each_pair's_order": {"agree": 5, "disagree": 1}}, "HSE06-D3(BJ) against r²SCAN+rVV10": {"on_each_member's_sign": {"agree": 4, "disagree": 0}, "on_each_pair's_order": {"agree": 5, "disagree": 1}, "mean_difference": 0.0925, "mean_absolute_difference_as_percent_of_the_mean_size": 6.1, "mean_absolute_difference_in_changes_between_members_as_percent_of_their_mean_size": 31.5}, "rev-vdW-DF2 against r²SCAN+rVV10": {"on_each_member's_sign": {"agree": 4, "disagree": 0}, "on_each_pair's_order": {"agree": 5, "disagree": 0, "too_close_to_tell": 1}, "mean_difference": -0.0575, "mean_absolute_difference_as_percent_of_the_mean_size": 3.8, "mean_absolute_difference_in_changes_between_members_as_percent_of_their_mean_size": 23.8}, "RPBE against r²SCAN+rVV10": {"on_each_member's_sign": {"agree": 4, "disagree": 0}, "on_each_pair's_order": {"agree": 5, "disagree": 1}, "mean_difference": 0.0225, "mean_absolute_difference_as_percent_of_the_mean_size": 2.8, "mean_absolute_difference_in_changes_between_members_as_percent_of_their_mean_size": 31.5}, "ωB97M-V on a cluster against r²SCAN+rVV10": {"on_each_member's_sign": {"agree": 4, "disagree": 0}, "on_each_pair's_order": {"agree": 5, "disagree": 0, "too_close_to_tell": 1}, "mean_difference": 0.128, "mean_absolute_difference_as_percent_of_the_mean_size": 8.4, "mean_absolute_difference_in_changes_between_members_as_percent_of_their_mean_size": 26.9}}}, {"quantity": "the largest rise on the whole way from the reactants to the products, any desorption included, in eV", "methods_and_checks": ["Plane-wave PAW DFT on slabs in VASP 6.6.1, with no zero-point terms. A learned potential proposed the structures, r²SCAN+rVV10 converged them, and any other method is a single point on those. Where 17 saddles from the same search were set against experiments, mostly for small molecules on silicon and metals, r²SCAN+rVV10's energy from the gas was off by 0.38 eV on average (70% of their mean size), and too low in 16. Against seven measured activation energies of eliminations from silanes, halodisilanes and germanes in the gas, r²SCAN+rVV10 with zero-point terms was off by 0.18 eV on average (8%), and missed our mark on the changes between like reactions (0.28 eV off, or about 100% of their mean size). On those molecules ωB97M-V (7%) and CCSD(T) (5%) met our marks. The highest step of one atom's removal didn't predict the measured activation energies of eight whole etches of Si and SiO₂, and missed our mark. Three of those, all by halogens or their atoms, had a stage for which no path to a stable product was found, and the other five were off by 0.8 eV on average (about 80%). These checks, and any counts of repeated searches, are from calculations in our DFT code, another code. The quickest 26 of 28 steps that were searched afresh in both codes had the same sort of outcome, though in one a search found only a part of the path. Their r²SCAN+rVV10 barriers and other energies differed by a mean 0.018 eV (under 2%), and by at most 0.05 eV but for two reaction energies (0.13 and 0.28 eV), whose searches probably found different products. The other 2 weren't compared. RPBE has no dispersion term, so can put a state that dispersion binds, as it does a large adsorbed molecule, far too high. The methods' agreement is therefore also counted without it. A value “on a cluster” is a hybrid's on the slab, corrected to the named method on a cluster that is cut from it, and so isn't independent of that hybrid's."], "members": [{"member": "0, (*Ge)₂(*GeH)Ge(OH), bond to *Ge (a back bond)", "r²SCAN+rVV10": 1.66, "HSE06-D3(BJ)": 1.8, "rev-vdW-DF2": 1.61, "RPBE": 1.71, "ωB97M-V on a cluster": 1.84}, {"member": "0, (*Ge)₂(*GeH)Ge(OH), bond to *GeH (a dimer bond)", "r²SCAN+rVV10": 1.24, "HSE06-D3(BJ)": 1.3, "rev-vdW-DF2": 1.13, "RPBE": 1.24, "ωB97M-V on a cluster": 1.32}, {"member": "1, (*Ge)₂Ge(OH)₂, bond to *Ge (a back bond)", "r²SCAN+rVV10": 1.58, "HSE06-D3(BJ)": 1.72, "rev-vdW-DF2": 1.57, "RPBE": 1.66, "ωB97M-V on a cluster": 1.73}, {"member": "2, (*Ge)Ge(OH)₃, bond to *Ge (a back bond)", "note": "Earlier steps left its group in a pit, and the value includes the relief of any strain there.", "r²SCAN+rVV10": 1.62, "HSE06-D3(BJ)": 1.65, "rev-vdW-DF2": 1.56, "RPBE": 1.58, "ωB97M-V on a cluster": 1.72}], "agreement": {"margin": 0.03, "all methods but RPBE and ωB97M-V on a cluster": {"on_each_member's_sign": {"agree": 4, "disagree": 0}, "on_each_pair's_order": {"agree": 5, "disagree": 1}}, "all methods": {"on_each_member's_sign": {"agree": 4, "disagree": 0}, "on_each_pair's_order": {"agree": 5, "disagree": 1}}, "HSE06-D3(BJ) against r²SCAN+rVV10": {"on_each_member's_sign": {"agree": 4, "disagree": 0}, "on_each_pair's_order": {"agree": 5, "disagree": 1}, "mean_difference": 0.0925, "mean_absolute_difference_as_percent_of_the_mean_size": 6.1, "mean_absolute_difference_in_changes_between_members_as_percent_of_their_mean_size": 31.5}, "rev-vdW-DF2 against r²SCAN+rVV10": {"on_each_member's_sign": {"agree": 4, "disagree": 0}, "on_each_pair's_order": {"agree": 5, "disagree": 0, "too_close_to_tell": 1}, "mean_difference": -0.0575, "mean_absolute_difference_as_percent_of_the_mean_size": 3.8, "mean_absolute_difference_in_changes_between_members_as_percent_of_their_mean_size": 23.8}, "RPBE against r²SCAN+rVV10": {"on_each_member's_sign": {"agree": 4, "disagree": 0}, "on_each_pair's_order": {"agree": 5, "disagree": 1}, "mean_difference": 0.0225, "mean_absolute_difference_as_percent_of_the_mean_size": 2.8, "mean_absolute_difference_in_changes_between_members_as_percent_of_their_mean_size": 31.5}, "ωB97M-V on a cluster against r²SCAN+rVV10": {"on_each_member's_sign": {"agree": 4, "disagree": 0}, "on_each_pair's_order": {"agree": 5, "disagree": 0, "too_close_to_tell": 1}, "mean_difference": 0.128, "mean_absolute_difference_as_percent_of_the_mean_size": 8.4, "mean_absolute_difference_in_changes_between_members_as_percent_of_their_mean_size": 26.9}}}, {"quantity": "the saddle's energy from the gas, in eV", "methods_and_checks": ["Plane-wave PAW DFT on slabs in VASP 6.6.1, with no zero-point terms. A learned potential proposed the structures, r²SCAN+rVV10 converged them, and any other method is a single point on those. Where 17 saddles from the same search were set against experiments, mostly for small molecules on silicon and metals, r²SCAN+rVV10's energy from the gas was off by 0.38 eV on average (70% of their mean size), and too low in 16. Against seven measured activation energies of eliminations from silanes, halodisilanes and germanes in the gas, r²SCAN+rVV10 with zero-point terms was off by 0.18 eV on average (8%), and missed our mark on the changes between like reactions (0.28 eV off, or about 100% of their mean size). On those molecules ωB97M-V (7%) and CCSD(T) (5%) met our marks. The highest step of one atom's removal didn't predict the measured activation energies of eight whole etches of Si and SiO₂, and missed our mark. Three of those, all by halogens or their atoms, had a stage for which no path to a stable product was found, and the other five were off by 0.8 eV on average (about 80%). These checks, and any counts of repeated searches, are from calculations in our DFT code, another code. The quickest 26 of 28 steps that were searched afresh in both codes had the same sort of outcome, though in one a search found only a part of the path. Their r²SCAN+rVV10 barriers and other energies differed by a mean 0.018 eV (under 2%), and by at most 0.05 eV but for two reaction energies (0.13 and 0.28 eV), whose searches probably found different products. The other 2 weren't compared. RPBE has no dispersion term, so can put a state that dispersion binds, as it does a large adsorbed molecule, far too high. The methods' agreement is therefore also counted without it. A value “on a cluster” is a hybrid's on the slab, corrected to the named method on a cluster that is cut from it, and so isn't independent of that hybrid's."], "members": [{"member": "0, (*Ge)₂(*GeH)Ge(OH), bond to *Ge (a back bond)", "r²SCAN+rVV10": 1.15, "HSE06-D3(BJ)": 1.34, "rev-vdW-DF2": 1.14, "RPBE": 1.63, "ωB97M-V on a cluster": 1.36}, {"member": "0, (*Ge)₂(*GeH)Ge(OH), bond to *GeH (a dimer bond)", "r²SCAN+rVV10": 0.73, "HSE06-D3(BJ)": 0.84, "rev-vdW-DF2": 0.66, "RPBE": 1.16, "ωB97M-V on a cluster": 0.86}, {"member": "1, (*Ge)₂Ge(OH)₂, bond to *Ge (a back bond)", "r²SCAN+rVV10": 1.07, "HSE06-D3(BJ)": 1.24, "rev-vdW-DF2": 1.09, "RPBE": 1.44, "ωB97M-V on a cluster": 1.27}, {"member": "2, (*Ge)Ge(OH)₃, bond to *Ge (a back bond)", "note": "Earlier steps left its group in a pit, and the value includes the relief of any strain there.", "r²SCAN+rVV10": 1.12, "HSE06-D3(BJ)": 1.21, "rev-vdW-DF2": 1.12, "RPBE": 1.42, "ωB97M-V on a cluster": 1.29}], "agreement": {"margin": 0.03, "all methods but RPBE and ωB97M-V on a cluster": {"on_each_member's_sign": {"agree": 4, "disagree": 0}, "on_each_pair's_order": {"agree": 4, "disagree": 0, "too_close_to_tell": 2}}, "all methods": {"on_each_member's_sign": {"agree": 4, "disagree": 0}, "on_each_pair's_order": {"agree": 4, "disagree": 0, "too_close_to_tell": 2}}, "HSE06-D3(BJ) against r²SCAN+rVV10": {"on_each_member's_sign": {"agree": 4, "disagree": 0}, "on_each_pair's_order": {"agree": 4, "disagree": 0, "too_close_to_tell": 2}, "mean_difference": 0.14, "mean_absolute_difference_as_percent_of_the_mean_size": 13.8, "mean_absolute_difference_in_changes_between_members_as_percent_of_their_mean_size": 27.5}, "rev-vdW-DF2 against r²SCAN+rVV10": {"on_each_member's_sign": {"agree": 4, "disagree": 0}, "on_each_pair's_order": {"agree": 4, "disagree": 0, "too_close_to_tell": 2}, "mean_difference": -0.015, "mean_absolute_difference_as_percent_of_the_mean_size": 2.5, "mean_absolute_difference_in_changes_between_members_as_percent_of_their_mean_size": 21.4}, "RPBE against r²SCAN+rVV10": {"on_each_member's_sign": {"agree": 4, "disagree": 0}, "on_each_pair's_order": {"agree": 4, "disagree": 0, "too_close_to_tell": 2}, "mean_difference": 0.395, "mean_absolute_difference_as_percent_of_the_mean_size": 38.8, "mean_absolute_difference_in_changes_between_members_as_percent_of_their_mean_size": 45.8}, "ωB97M-V on a cluster against r²SCAN+rVV10": {"on_each_member's_sign": {"agree": 4, "disagree": 0}, "on_each_pair's_order": {"agree": 4, "disagree": 0, "too_close_to_tell": 2}, "mean_difference": 0.178, "mean_absolute_difference_as_percent_of_the_mean_size": 17.4, "mean_absolute_difference_in_changes_between_members_as_percent_of_their_mean_size": 20.6}}}, {"quantity": "the adsorption energy, in eV", "methods_and_checks": ["Plane-wave PAW DFT on slabs in VASP 6.6.1, with no zero-point terms. A learned potential proposed the structures, r²SCAN+rVV10 converged them, and any other method is a single point on those. Where 17 saddles from the same search were set against experiments, mostly for small molecules on silicon and metals, r²SCAN+rVV10's energy from the gas was off by 0.38 eV on average (70% of their mean size), and too low in 16. Against seven measured activation energies of eliminations from silanes, halodisilanes and germanes in the gas, r²SCAN+rVV10 with zero-point terms was off by 0.18 eV on average (8%), and missed our mark on the changes between like reactions (0.28 eV off, or about 100% of their mean size). On those molecules ωB97M-V (7%) and CCSD(T) (5%) met our marks. The highest step of one atom's removal didn't predict the measured activation energies of eight whole etches of Si and SiO₂, and missed our mark. Three of those, all by halogens or their atoms, had a stage for which no path to a stable product was found, and the other five were off by 0.8 eV on average (about 80%). These checks, and any counts of repeated searches, are from calculations in our DFT code, another code. The quickest 26 of 28 steps that were searched afresh in both codes had the same sort of outcome, though in one a search found only a part of the path. Their r²SCAN+rVV10 barriers and other energies differed by a mean 0.018 eV (under 2%), and by at most 0.05 eV but for two reaction energies (0.13 and 0.28 eV), whose searches probably found different products. The other 2 weren't compared. RPBE has no dispersion term, so can put a state that dispersion binds, as it does a large adsorbed molecule, far too high. The methods' agreement is therefore also counted without it. A value “on a cluster” is a hybrid's on the slab, corrected to the named method on a cluster that is cut from it, and so isn't independent of that hybrid's."], "members": [{"member": "0, (*Ge)₂(*GeH)Ge(OH), bond to *Ge (a back bond)", "r²SCAN+rVV10": -0.5, "HSE06-D3(BJ)": -0.46, "rev-vdW-DF2": -0.47, "RPBE": -0.09, "ωB97M-V on a cluster": -0.47}, {"member": "0, (*Ge)₂(*GeH)Ge(OH), bond to *GeH (a dimer bond)", "r²SCAN+rVV10": -0.5, "HSE06-D3(BJ)": -0.46, "rev-vdW-DF2": -0.47, "RPBE": -0.07, "ωB97M-V on a cluster": -0.46}, {"member": "1, (*Ge)₂Ge(OH)₂, bond to *Ge (a back bond)", "r²SCAN+rVV10": -0.51, "HSE06-D3(BJ)": -0.48, "rev-vdW-DF2": -0.48, "RPBE": -0.22, "ωB97M-V on a cluster": -0.46}, {"member": "2, (*Ge)Ge(OH)₃, bond to *Ge (a back bond)", "note": "Earlier steps left its group in a pit, and the value includes the relief of any strain there.", "r²SCAN+rVV10": -0.5, "HSE06-D3(BJ)": -0.44, "rev-vdW-DF2": -0.45, "RPBE": -0.17, "ωB97M-V on a cluster": -0.43}], "agreement": {"margin": 0.03, "all methods but RPBE and ωB97M-V on a cluster": {"on_each_member's_sign": {"agree": 4, "disagree": 0}, "on_each_pair's_order": {"agree": 0, "disagree": 0, "too_close_to_tell": 6}}, "all methods": {"on_each_member's_sign": {"agree": 4, "disagree": 0}, "on_each_pair's_order": {"agree": 0, "disagree": 1, "too_close_to_tell": 5}}, "HSE06-D3(BJ) against r²SCAN+rVV10": {"on_each_member's_sign": {"agree": 4, "disagree": 0}, "on_each_pair's_order": {"agree": 0, "disagree": 0, "too_close_to_tell": 6}, "mean_difference": 0.0425, "mean_absolute_difference_as_percent_of_the_mean_size": 8.5, "mean_absolute_difference_in_changes_between_members_as_percent_of_their_mean_size": null}, "rev-vdW-DF2 against r²SCAN+rVV10": {"on_each_member's_sign": {"agree": 4, "disagree": 0}, "on_each_pair's_order": {"agree": 0, "disagree": 0, "too_close_to_tell": 6}, "mean_difference": 0.035, "mean_absolute_difference_as_percent_of_the_mean_size": 7.0, "mean_absolute_difference_in_changes_between_members_as_percent_of_their_mean_size": null}, "RPBE against r²SCAN+rVV10": {"on_each_member's_sign": {"agree": 4, "disagree": 0}, "on_each_pair's_order": {"agree": 0, "disagree": 0, "too_close_to_tell": 6}, "mean_difference": 0.365, "mean_absolute_difference_as_percent_of_the_mean_size": 72.6, "mean_absolute_difference_in_changes_between_members_as_percent_of_their_mean_size": null}, "ωB97M-V on a cluster against r²SCAN+rVV10": {"on_each_member's_sign": {"agree": 4, "disagree": 0}, "on_each_pair's_order": {"agree": 0, "disagree": 0, "too_close_to_tell": 6}, "mean_difference": 0.0475, "mean_absolute_difference_as_percent_of_the_mean_size": 9.5, "mean_absolute_difference_in_changes_between_members_as_percent_of_their_mean_size": null}}}, {"quantity": "the reaction energy, in eV", "methods_and_checks": ["Plane-wave PAW DFT on slabs in VASP 6.6.1, with no zero-point terms. A learned potential proposed the structures, r²SCAN+rVV10 converged them, and any other method is a single point on those. Where 17 saddles from the same search were set against experiments, mostly for small molecules on silicon and metals, r²SCAN+rVV10's energy from the gas was off by 0.38 eV on average (70% of their mean size), and too low in 16. Against seven measured activation energies of eliminations from silanes, halodisilanes and germanes in the gas, r²SCAN+rVV10 with zero-point terms was off by 0.18 eV on average (8%), and missed our mark on the changes between like reactions (0.28 eV off, or about 100% of their mean size). On those molecules ωB97M-V (7%) and CCSD(T) (5%) met our marks. The highest step of one atom's removal didn't predict the measured activation energies of eight whole etches of Si and SiO₂, and missed our mark. Three of those, all by halogens or their atoms, had a stage for which no path to a stable product was found, and the other five were off by 0.8 eV on average (about 80%). These checks, and any counts of repeated searches, are from calculations in our DFT code, another code. The quickest 26 of 28 steps that were searched afresh in both codes had the same sort of outcome, though in one a search found only a part of the path. Their r²SCAN+rVV10 barriers and other energies differed by a mean 0.018 eV (under 2%), and by at most 0.05 eV but for two reaction energies (0.13 and 0.28 eV), whose searches probably found different products. The other 2 weren't compared. RPBE has no dispersion term, so can put a state that dispersion binds, as it does a large adsorbed molecule, far too high. The methods' agreement is therefore also counted without it. A value “on a cluster” is a hybrid's on the slab, corrected to the named method on a cluster that is cut from it, and so isn't independent of that hybrid's."], "members": [{"member": "0, (*Ge)₂(*GeH)Ge(OH), bond to *Ge (a back bond)", "r²SCAN+rVV10": 0.4, "HSE06-D3(BJ)": 0.57, "rev-vdW-DF2": 0.47, "RPBE": 0.88, "ωB97M-V on a cluster": 0.45}, {"member": "0, (*Ge)₂(*GeH)Ge(OH), bond to *GeH (a dimer bond)", "r²SCAN+rVV10": -0.26, "HSE06-D3(BJ)": -0.15, "rev-vdW-DF2": -0.16, "RPBE": 0.33, "ωB97M-V on a cluster": -0.29}, {"member": "1, (*Ge)₂Ge(OH)₂, bond to *Ge (a back bond)", "r²SCAN+rVV10": 0.17, "HSE06-D3(BJ)": 0.31, "rev-vdW-DF2": 0.29, "RPBE": 0.68, "ωB97M-V on a cluster": 0.16}, {"member": "2, (*Ge)Ge(OH)₃, bond to *Ge (a back bond)", "note": "Earlier steps left its group in a pit, and the value includes the relief of any strain there.", "r²SCAN+rVV10": 0.28, "HSE06-D3(BJ)": 0.39, "rev-vdW-DF2": 0.36, "RPBE": -0.37, "ωB97M-V on a cluster": 0.27}], "agreement": {"margin": 0.03, "all methods but RPBE and ωB97M-V on a cluster": {"on_each_member's_sign": {"agree": 4, "disagree": 0}, "on_each_pair's_order": {"agree": 6, "disagree": 0}}, "all methods": {"on_each_member's_sign": {"agree": 2, "disagree": 2}, "on_each_pair's_order": {"agree": 4, "disagree": 2}}, "HSE06-D3(BJ) against r²SCAN+rVV10": {"on_each_member's_sign": {"agree": 4, "disagree": 0}, "on_each_pair's_order": {"agree": 6, "disagree": 0}, "mean_difference": 0.132, "mean_absolute_difference_as_percent_of_the_mean_size": 47.7, "mean_absolute_difference_in_changes_between_members_as_percent_of_their_mean_size": 10.0}, "rev-vdW-DF2 against r²SCAN+rVV10": {"on_each_member's_sign": {"agree": 4, "disagree": 0}, "on_each_pair's_order": {"agree": 6, "disagree": 0}, "mean_difference": 0.0925, "mean_absolute_difference_as_percent_of_the_mean_size": 33.3, "mean_absolute_difference_in_changes_between_members_as_percent_of_their_mean_size": 8.1}, "RPBE against r²SCAN+rVV10": {"on_each_member's_sign": {"agree": 2, "disagree": 2}, "on_each_pair's_order": {"agree": 4, "disagree": 2}, "mean_difference": 0.233, "mean_absolute_difference_as_percent_of_the_mean_size": 200.9, "mean_absolute_difference_in_changes_between_members_as_percent_of_their_mean_size": 179.4}, "ωB97M-V on a cluster against r²SCAN+rVV10": {"on_each_member's_sign": {"agree": 4, "disagree": 0}, "on_each_pair's_order": {"agree": 6, "disagree": 0}, "mean_difference": 0.0, "mean_absolute_difference_as_percent_of_the_mean_size": 9.0, "mean_absolute_difference_in_changes_between_members_as_percent_of_their_mean_size": 11.5}}}]}